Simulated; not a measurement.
{"material": "amorphous Al₆₂La₃₈ oxide", "family": "silicate glasses and oxynitrides", "design": {"base": "Al", "second": "La", "second_percent": 38, "third": null, "third_percent": 0, "fourth": null, "fourth_percent": 0, "nitrogen": 0}, "nominal_atomic_percent": {"Al": 24.8, "La": 15.2, "O": 60.0}, "method": "One cell of this glass, which learned potentials quenched from the melt and DFT then relaxed. One cell's values scatter about the glass's. Springs kept the hot anions from pairing. So fast a quench leaves more disorder than a real glass has, and the composition may really crystallise or unmix. VASP then calculated the cells in r²SCAN+rVV10 at one k-point, without spin. A cell counts as relaxed if no force is over 0.15 eV/Å. A learned potential proposes how the ions follow a strain or a field, and directions in which it slides are pinned. That can leave one cell's modulus a fifth too high. The moduli are Voigt's averages, an upper bound. Neighbours are counted within 1.32 times the cation's usual distance to its three nearest anions, and their means are over the cations. The mean bond length averages each kind of bond's median. The formation energy is from the elements' crystals and molecules, whose runs had their own cutoff and k-meshes, with no correction. The electrons' responses are plain r²SCAN's. The spectrum is of independent electrons on a finer mesh, with the empty bands raised by HSE06's shift. Tauc's line is fitted where α is 30,000 to 200,000 per cm, and no gap is given where it ends well below the cells' lowest transitions. The index is at 633 nm, from ε∞ in a finite field, with that spectrum's dispersion.", "check_against_measurements": {"summary": "Against measurements on dense films and bulk glasses of oxides and oxynitrides, this method's mean error, and its root-mean-square error in a change, were: density 1% low and 5% (45 cases); Young's modulus 18% low and 21% (29 cases); index 1% high and 3% (34 cases); dielectric constant κ 3% low and 37% (76 cases); Tauc gap 13% low and 23% (31 cases, and 1 with no value). Over amorphous materials of all sorts, they were 1% high and 2% for 50 bond lengths, and 1% high and 13% for 53 coordination numbers. No formation energy or thermal conductivity was compared.", "properties": {"density": {"bar": "met", "least_change_taken_as_resolved": "12%"}, "Young's modulus": {"bar": "missed, with an error in a change of 21% (23% among films), against a bar of 11% and 64% for predicting no change", "least_change_taken_as_resolved": "26%"}, "refractive index": {"bar": "missed, with an error in a change of 4.1% among films, against a bar of 3.5% and 19% for predicting no change", "least_change_taken_as_resolved": "7%"}, "dielectric constant κ": {"bar": "missed, with an error in a change of 37% (45% among films), against a bar of 15% and 90% for predicting no change", "least_change_taken_as_resolved": "45%"}, "Tauc gap": {"bar": "missed, with an error in a change of 23%, against a bar of 9% and 39% for predicting no change", "least_change_taken_as_resolved": "26%"}, "mean bond length": {"bar": "missed, with an error in a change of 2.7% among films, against a bar of 2% and 22% for predicting no change", "least_change_taken_as_resolved": "4%"}, "mean coordination number": {"bar": "missed, with an error in a change of 13% (15% among films), against a bar of 10% and 69% for predicting no change", "least_change_taken_as_resolved": "17%"}}}, "atoms_in_the_cell": {"Al": 25, "La": 15, "O": 60}, "density_g_per_cm3": 4.606, "youngs_modulus_gpa": 102.097, "mean_coordination": 5.225, "mean_bond_length_angstrom": 2.161, "formation_energy_ev_per_atom": -3.461, "static_dielectric_constant": 14.991, "refractive_index": 1.839, "tauc_gap_ev": 5.94, "bulk_modulus_gpa": 88.32, "shear_modulus_gpa": 39.048, "electronic_dielectric_constant": 3.312, "hse06_gap_between_levels_at_gamma_ev": 5.077, "failures": [], "structure_from_the_learned_potential": {"cubic_cell_side_angstrom": 11.005, "positions_angstrom": {"Al": [[10.575, 3.034, 9.601], [9.224, 7.519, 7.006], [8.376, 4.722, 7.617], [9.871, 5.597, 0.228], [9.857, 8.182, 4.246], [1.671, 0.706, 9.595], [1.027, 6.271, 2.031], [9.202, 1.912, 1.281], [4.637, 3.382, 1.741], [4.274, 8.518, 9.743], [0.689, 1.665, 4.767], [6.952, 2.751, 3.133], [8.442, 0.15, 8.726], [10.459, 10.718, 3.265], [7.121, 5.35, 1.627], [9.714, 2.506, 6.927], [6.57, 2.822, 5.966], [7.778, 8.406, 2.496], [4.942, 9.208, 3.765], [1.488, 7.869, 4.374], [3.907, 8.473, 6.462], [3.852, 2.437, 10.097], [2.507, 4.426, 3.985], [1.809, 4.897, 10.299], [9.565, 9.896, 0.441]], "La": [[6.989, 3.185, 10.219], [5.279, 0.123, 8.136], [4.7, 5.324, 8.018], [9.758, 4.844, 3.814], [6.337, 6.369, 4.884], [1.997, 9.919, 1.66], [0.767, 8.054, 9.75], [7.442, 7.618, 9.918], [3.777, 1.032, 4.649], [0.792, 5.487, 6.818], [7.849, 10.715, 5.212], [0.4, 10.111, 6.721], [1.273, 2.637, 1.696], [4.177, 6.697, 1.377], [6.095, 10.925, 0.942]], "O": [[10.31, 6.222, 1.8], [0.116, 4.375, 10.667], [9.365, 8.836, 5.826], [1.136, 10.215, 8.876], [7.355, 4.505, 3.167], [7.405, 10.581, 7.396], [0.95, 2.206, 9.07], [5.681, 4.582, 0.968], [9.364, 2.279, 10.581], [4.947, 6.888, 9.911], [10.125, 0.545, 4.824], [8.005, 3.077, 6.979], [2.12, 5.582, 8.739], [9.735, 6.838, 10.06], [4.735, 7.503, 3.552], [4.092, 10.399, 2.783], [5.915, 4.436, 5.991], [0.051, 9.028, 0.728], [9.046, 5.79, 6.383], [5.224, 2.474, 3.147], [9.813, 0.292, 1.571], [9.113, 9.504, 3.272], [10.761, 3.048, 5.604], [3.581, 4.529, 2.572], [9.26, 9.976, 9.72], [0.447, 9.252, 3.912], [2.276, 8.345, 5.828], [4.793, 2.04, 0.55], [7.524, 2.108, 4.621], [1.765, 0.721, 5.834], [2.095, 7.453, 2.782], [7.986, 9.232, 0.911], [9.955, 3.896, 8.165], [0.048, 6.846, 4.655], [2.577, 5.212, 5.508], [10.902, 7.596, 7.579], [0.959, 0.742, 3.112], [3.4, 0.948, 9.33], [5.398, 1.558, 6.232], [7.16, 5.096, 8.772], [2.134, 2.705, 4.101], [7.485, 1.958, 1.648], [9.679, 0.953, 7.679], [7.083, 0.885, 9.702], [8.314, 4.875, 0.477], [6.765, 7.047, 1.672], [1.055, 4.828, 3.042], [10.065, 2.994, 2.333], [7.721, 7.704, 7.782], [4.728, 9.733, 5.458], [1.851, 6.176, 0.485], [1.633, 0.773, 0.363], [4.879, 7.032, 6.487], [3.875, 9.045, 8.122], [6.587, 9.541, 3.27], [4.969, 3.18, 8.989], [8.437, 7.166, 3.731], [3.069, 8.608, 0.006], [2.834, 3.629, 10.896], [5.617, 9.565, 10.186]]}}, "structure_relaxed_by_dft": {"cubic_cell_side_angstrom": 11.026, "positions_angstrom": {"Al": [[10.59, 3.031, 9.624], [9.257, 7.523, 7.024], [8.399, 4.722, 7.626], [9.887, 5.599, 0.231], [9.878, 8.193, 4.263], [1.695, 0.691, 9.624], [1.011, 6.289, 2.027], [9.203, 1.909, 1.288], [4.632, 3.4, 1.733], [4.297, 8.551, 9.773], [0.685, 1.672, 4.756], [6.954, 2.751, 3.137], [8.461, 0.148, 8.736], [10.473, 10.731, 3.269], [7.135, 5.365, 1.63], [9.734, 2.501, 6.922], [6.582, 2.826, 5.981], [7.788, 8.423, 2.518], [4.951, 9.251, 3.768], [1.494, 7.871, 4.388], [3.921, 8.506, 6.472], [3.856, 2.458, 10.116], [2.494, 4.431, 3.97], [1.809, 4.897, 10.326], [9.581, 9.912, 0.45]], "La": [[6.991, 3.202, 10.237], [5.299, 0.124, 8.154], [4.741, 5.361, 8.044], [9.78, 4.849, 3.82], [6.306, 6.371, 4.844], [2.001, 9.912, 1.693], [0.776, 8.069, 9.777], [7.48, 7.639, 9.95], [3.783, 1.06, 4.67], [0.792, 5.483, 6.843], [7.885, 10.737, 5.232], [0.419, 10.125, 6.725], [1.24, 2.603, 1.669], [4.165, 6.699, 1.36], [6.085, 10.955, 0.965]], "O": [[10.313, 6.232, 1.807], [0.109, 4.381, 10.685], [9.393, 8.845, 5.848], [1.143, 10.233, 8.89], [7.376, 4.502, 3.163], [7.428, 10.59, 7.408], [0.964, 2.204, 9.148], [5.692, 4.595, 0.974], [9.38, 2.285, 10.613], [4.967, 6.917, 9.933], [10.15, 0.557, 4.826], [8.027, 3.078, 6.978], [2.137, 5.573, 8.76], [9.769, 6.85, 10.084], [4.712, 7.553, 3.53], [4.119, 10.448, 2.772], [5.944, 4.448, 5.995], [0.048, 9.045, 0.735], [9.094, 5.791, 6.406], [5.22, 2.486, 3.14], [9.824, 0.291, 1.576], [9.132, 9.516, 3.287], [10.787, 3.061, 5.604], [3.605, 4.563, 2.588], [9.265, 10.002, 9.752], [0.446, 9.262, 3.929], [2.287, 8.375, 5.837], [4.813, 2.054, 0.54], [7.513, 2.098, 4.626], [1.764, 0.736, 5.834], [2.08, 7.466, 2.781], [8.012, 9.23, 0.928], [9.976, 3.878, 8.18], [0.047, 6.853, 4.664], [2.545, 5.214, 5.499], [10.94, 7.612, 7.6], [0.957, 0.724, 3.112], [3.416, 0.971, 9.332], [5.408, 1.563, 6.254], [7.184, 5.09, 8.788], [2.125, 2.703, 4.064], [7.486, 1.95, 1.649], [9.701, 0.949, 7.689], [7.103, 0.905, 9.689], [8.319, 4.898, 0.467], [6.767, 7.059, 1.713], [1.053, 4.833, 3.018], [10.065, 2.986, 2.351], [7.76, 7.712, 7.816], [4.724, 9.773, 5.46], [1.83, 6.194, 0.475], [1.69, 0.739, 0.374], [4.905, 7.071, 6.477], [3.9, 9.067, 8.141], [6.608, 9.564, 3.303], [4.965, 3.228, 9.014], [8.445, 7.182, 3.762], [3.089, 8.632, 0.017], [2.846, 3.642, 10.956], [5.635, 9.601, 10.228]]}}, "run_times": ["melt and quench on the learned potential PET-MAD-S 1.6 (with VASP's single points, to correct its pressure), 6 runs (100 atoms): 4,019 to 7,472 s each on 4 vCPUs (AMD EPYC, Intel Xeon).", "r²SCAN+rVV10 relaxation in VASP, 6 runs (100 atoms): 420 to 933 s each on 16 vCPUs (AMD EPYC, Intel Xeon).", "r²SCAN response to a field in VASP, 4 runs (100 atoms): 1,491 to 2,165 s each on 16 vCPUs (AMD EPYC, Intel Xeon).", "r²SCAN+rVV10 force constants in VASP, 4 runs (100 atoms): 587 to 1,131 s each on 16 vCPUs (AMD EPYC, Intel Xeon).", "r²SCAN+rVV10 elastic constants in VASP, 6 runs (100 atoms): 1,031 to 2,334 s each on 16 vCPUs (AMD EPYC, Intel Xeon).", "HSE06 levels in VASP, 4 runs (100 atoms): 151 to 404 s each on 16 vCPUs (AMD EPYC, Intel Xeon).", "r²SCAN optical spectrum in VASP, 4 runs (100 atoms): 725 to 1,107 s each on 16 vCPUs (AMD EPYC)."]}